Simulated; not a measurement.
{"formula": "LaScZnAl", "space_group": "F-43m", "property": "orbital make-up of the electronic states", "method": {"name": "r²SCAN, with Löwdin's projections of the states", "program": "our DFT code", "known_error": "In our tests on 61 crystals, our DFT code and VASP agreed within 0.05 eV on a centre and 1 point on a share nine times in ten, but another choice of orbitals often changes a share by 10 to 60% of itself, and typically moves a centre by 0.1 eV, or by 0.3 for an early metal's d and 0.7 for a metal's p."}, "notes": ["Our DFT code projects the states on free atoms' orbitals, made orthogonal by Löwdin's method, and our own script averages over energy, so counts and shares are approximate.", "A shell's centre is the mean energy of the middle 80% of its filled states, over all its element's atoms, and its marks are the means around their 10% and 90% points. Its count includes its share of the bonds, so a formally empty shell has one too.", "In our tests against measurement (in arXiv:1505.05245 and arXiv:2007.11150), r²SCAN put the d states of Zn and Cd 1.6 to 3.2 eV too high.", "Energies are from the Fermi level, and states are counted down to −12 eV, or −17 for La 5d, Sc 3d, Zn 3d and Al 3p. A shell may have gaps between its marks, so its centre is a mean and needn't be a level. Weight in a distant band can pull a mark far out, and the centre too.", "Densities of states are of both spins, and are converged to about 5%, except beside narrow peaks and in dips. Those at the Fermi level are averaged over about 0.1 eV, so beside a steep edge they take in its tail.", "The rest of the states lies in shells that aren't named, such as most elements' outer s, or in no orbital, as between the atoms. Most metals' empty p shells aren't projected on, so their neighbours' counts and shares take in part of that weight.", "The d shells of La and Sc are wide enough to take in part of the neighbours' states, so their weight in the filled states and at the Fermi level can be too high.", "The f shell of La is empty in the free atom, so its count is mixed in from other states, and its weight in the filled states and at the Fermi level depends much on the projection."], "structure": {"cell": {"a": 7.186}, "sites": [["La", "4a", 0, 0, 0], ["Sc", "4b", 0.5, 0.5, 0.5], ["Zn", "4c", 0.25, 0.25, 0.25], ["Al", "4d", 0.75, 0.75, 0.75]], "relaxed_in": "r²SCAN", "starting_structure": "a calculated one from the Alexandria database"}, "values": {"filled_shells": {"La 5d": {"electrons_per_atom": 2.9, "centre_eV": -1.97, "lower_mark_eV": -4.6, "upper_mark_eV": -0.3}, "La 4f": {"electrons_per_atom": 0.2, "centre_eV": -0.9, "lower_mark_eV": -3.2, "upper_mark_eV": -0.1}, "Sc 3d": {"electrons_per_atom": 1.7, "centre_eV": -1.29, "lower_mark_eV": -4.4, "upper_mark_eV": -0.1}, "Zn 3d": {"electrons_per_atom": 10.0, "centre_eV": -7.18, "lower_mark_eV": -7.2, "upper_mark_eV": -7.1}, "Al 3p": {"electrons_per_atom": 2.5, "centre_eV": -1.71, "lower_mark_eV": -6.6, "upper_mark_eV": -0.5}}, "states_at_the_fermi_level_per_eV_per_atom": 0.68, "mean_states_per_eV_per_atom_in_ranges_from_the_fermi_level": {"−1.5 to 0 eV": 0.74, "−0.3 to 0 eV": 0.84, "0 to 0.3 eV": 0.57, "0 to 1.5 eV": 1.08}, "shares_at_the_fermi_level_percent": {"Sc 3d": 46, "La 5d": 31, "Al 3p": 6, "La 4f": 4, "the rest": 13}, "states_at_the_fermi_level_per_eV_per_atom_of_its_element": {"La 5d": 0.83, "La 4f": 0.11, "Sc 3d": 1.24, "Zn 3d": 0.013, "Al 3p": 0.17}}, "ground_state": {"method": "r²SCAN", "program": "our DFT code", "energy_above_hull_meV_per_atom": 96, "magnetic_order": "none"}, "notes_on_the_results": {"notes": ["Within 1.5 eV of the Fermi level the density of states, per eV and atom and averaged over about 0.1 eV, is highest (2.36) at +1.30 eV. It stays above half of that from +0.88 to +1.48 eV. Within 1.5 eV of the Fermi level it is lowest (0.40) at +0.60 eV."]}, "run_times": {"this_property": ["Our DFT code, r²SCAN single point with density of states (4 atoms, 9×9×9 k-mesh, 16×16×16 k-mesh for the density of states): 18 s on 4 vCPUs (AMD EPYC)."]}}